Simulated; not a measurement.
{"formula": "Cu2CdSnS4", "space_group": "I-42m", "property": "band gap", "method": {"name": "HSE06, without phonons or spin–orbit coupling, but for the values that name the coupling", "program": "dft", "known_error": "In our tests on 80 compounds of Cu or Ag, HSE06 missed the measured gap by 0.35 eV on average, and was usually too narrow."}, "notes": ["The change that spin–orbit coupling makes to the gap is from HSE06 made self-consistent with it.", "The remaining notes are on the crystal's structure and ground state.", "The ground state's two gaps alone don't show whether spin–orbit coupling has inverted the bands."], "structure": {"cell": {"a": 5.583, "c": 10.879}, "sites": [["Cu", "4d", 0, 0.5, 0.25], ["Cd", "2a", 0, 0, 0], ["Sn", "2b", 0, 0, 0.5], ["S", "8i", 0.2415, 0.2415, 0.3603]], "relaxed_in": "r²SCAN", "starting_structure": "a calculated one from the Materials Project"}, "values": {"band_gap_eV": 1.07, "gap_type": "direct", "valence_top_at": "Γ", "conduction_bottom_at": "Γ", "least_direct_gap_eV": 1.07, "band_gap_with_spin_orbit_eV": 1.06, "least_direct_gap_with_spin_orbit_eV": 1.06}, "measured": ["The measured band gap is 1.38 eV, at an unstated temperature, by optical absorption, on a bulk crystal, taken here to be of the form with space group I-42m (Ichikawa et al., Journal of Advanced Science, 2000).", "A measured gap includes the effects of vibrations and of spin–orbit coupling, which usually narrow it, and an optical one is lower again by the exciton's binding. Where the gap is indirect, a value that isn't said to be direct or indirect may be the lowest direct gap.", "Measured: band gap 1.37 eV.", "Measured: band gap 1.4 eV (tetragonal).", "Measured: band gap 1.38 eV.", "Measured: band gap 1.29 eV (stannite, direct).", "Measured: band gap 1.24 eV (stannite, 300 K, direct, average or recommended value)."], "ground_state": {"method": "r²SCAN", "program": "dft", "energy_above_hull_meV_per_atom": 6, "band_gap_eV": 0.29, "band_gap_with_spin_orbit_eV": 0.26, "magnetic_order": "none"}, "run_times": {"this_property": ["HSE06 single point with band energies (8 atoms, 5×5×5 k-mesh, bands at 1 k-point): 59 s on 16 vCPUs (AMD EPYC).", "HSE06+SOC single point (8 atoms, 5×5×5 k-mesh): 3.1 min on 16 vCPUs (AMD EPYC).", "Together these used 65 vCPU-minutes."]}}